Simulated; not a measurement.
{"formula": "In2Se", "space_group": "Pnnm", "property": "barrier to an atom's migration", "of": {"atom": "Se", "mechanism": "interstitial", "path": "the easiest"}, "method": {"name": "a search for hops in the learned potential PET-MAD, which gave no path to be calculated in r²SCAN+rVV10", "program": "UPET 0.3.1 and ASE 3.30", "known_error": "For self-interstitials in our tests, plain r²SCAN was within 0.06 eV of the measured barrier in four pure metals, and 0.8 eV above it in platinum."}, "notes": ["Within one search, any second potential only recalculates the energies, with no atom moved, and its figures aren't given here."], "caution": "The crystal's structure or ground state is in some doubt; see the notes after the results.", "values": {"barrier_eV": null}, "structure": {"cell": {"a": 11.355, "b": 15.185, "c": 3.867}, "sites": [["In", "4g", 0.0886, 0.1136, 0], ["In", "4g", 0.1845, 0.4791, 0], ["In", "4g", 0.2573, 0.7481, 0], ["In", "4g", 0.3943, 0.1291, 0], ["Se", "4g", 0.0687, 0.3192, 0], ["Se", "4g", 0.1576, 0.9176, 0]], "relaxed_in": "r²SCAN+rVV10", "starting_structure": "a calculated one from the Materials Project"}, "ground_state": {"method": "r²SCAN+rVV10", "program": "dft", "energy_above_hull_meV_per_atom": 124, "magnetic_order": "none"}, "notes_on_the_results": {"notes": ["No barrier is given, since the perfect crystal is unstable in the learned potential PET-MAD: relaxed from small random shifts, its atoms end up to 1.5 Å from their sites, and its energy falls by 13 meV per atom, which is too far for the search to follow hops between those sites. That rests on structures that the potential relaxed and DFT didn't.", "The remaining notes are on the crystal's structure and ground state.", "Another structure of this formula, one from Alexandria in space group P-3m1, lies 75 meV per atom below the crystal."]}, "run_times": {"this_property": ["The learned potential PET-MAD, relaxations and nudged elastic bands for an interstitial's hops, unfinished (73 atoms): 27 s on 16 vCPUs (AMD EPYC)."]}}